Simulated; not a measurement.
{"formula": "Mg2RhBi2", "space_group": "I4_1/amd", "property": "electric field gradients and quadrupole couplings", "method": {"name": "r²SCAN+rVV10", "program": "dft", "known_error": "In our tests on 74 crystals, 83 quadrupole couplings of various elements lay typically 10% from the measured ones, and within 25% four times in five, though small ones can be far off."}, "notes": ["The gradients are for atoms at rest. Vzz is the tensor's principal value of largest size. A coupling is the size of eQVzz/h, for the isotope's tabulated quadrupole moment Q (Stone, IAEA, INDC(NDS)-0833, 2021, and for Bi arXiv:2503.19488). The gradients are calculated with harder PAW data than usual, which can change the gradients at elements other than Bi by about a tenth.", "Spin–orbit coupling is left out, which can move the gradients at and beside Bi. In our tests it moved some heavy elements' by next to nothing, and Bi's in Bi₂Se₃ by over half."], "caution": "Some of these results are doubtful; see the notes after them.", "structure": {"origin_choice": 2, "cell": {"a": 4.476, "c": 24.163}, "sites": [["Mg", "8e", 0, 0.25, 0.0663], ["Rh", "4a", 0, 0.75, 0.125], ["Bi", "8e", 0, 0.25, 0.1942]], "relaxed_in": "r²SCAN+rVV10", "starting_structure": "a calculated one from the Alexandria database"}, "values": {"sites": {"Mg": {"Vzz_1e21_V_per_m2": -2.67, "asymmetry": 0.01, "isotope": "25Mg", "quadrupole_coupling_size_MHz": 12.9, "highest_NQR_line_MHz": 3.86}, "Rh": {"Vzz_1e21_V_per_m2": 2.06, "asymmetry": 0.0}, "Bi": {"Vzz_1e21_V_per_m2": -23.7, "asymmetry": 0.04, "Vzz_axis": "at right angles to c", "isotope": "209Bi", "quadrupole_coupling_size_MHz": 242, "highest_NQR_line_MHz": 40.3}}}, "ground_state": {"method": "r²SCAN+rVV10", "program": "dft", "energy_above_hull_meV_per_atom": 136, "magnetic_order": "none"}, "notes_on_the_results": {"notes": ["Among the atoms of Bi, Vzz lies along 2 different directions.", "By Löwdin's projections, Bi's p orbital along the axis of Vzz holds 1.37 electrons, and the two across it 1.25 each on average. These counts move charge from anions to cations, so they compare only between sites with like neighbours, and to about 0.03 electron. In our tests an imbalance of under 0.2 electron followed the gradient poorly.", "At Mg and Rh, a coarser mesh of k-points may change the gradient by up to a quarter, or by 0.04 × 10²¹ V/m² where it is small."]}, "run_times": {"this_property": ["r²SCAN+rVV10 single point with electric field gradients, 2 runs (10 atoms, 800 eV cutoff): 24 s (800 k-points) and 60 s (1,944 k-points) on 16 vCPUs.", "r²SCAN+rVV10 single point (10 atoms, 400 k-points): 50 s on 4 vCPUs (Intel Xeon).", "Together these used 26 vCPU-minutes."]}}